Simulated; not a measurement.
{"formula": "FrGdMnSe3", "space_group": "Cmcm", "property": "refractive index and optical absorption", "method": {"name": "r²SCAN+rVV10 by independent particles, moved to HSE06's gap, without excitons, local fields, phonons or spin–orbit coupling", "program": "dft", "known_error": "We have no test on magnets, and in our tests on 54 other crystals with direct gaps over 1.2 eV, it missed the refractive index measured below the gap by 3% on average."}, "notes": ["The onsets share the error of HSE06's gap. In our tests on 44 magnetic insulators of 3d metals, HSE06 missed the measured gap, mostly an edge of absorption, by 0.7 eV on average, and was usually too wide.", "The remaining notes are on the crystal's structure and ground state.", "Nearly all the compounds of Fr from which the hull is built are copies of like elements' compounds, so a missing competing phase is likelier than usual.", "Without a U, the gap in r²SCAN+rVV10 of a compound with moments on an open d shell can be several times too narrow.", "r²SCAN+rVV10 can choose the wrong magnetic order, or give one to a crystal that really has none."], "caution": "The crystal's structure or ground state is in some doubt; see the notes after the results.", "values": {"refractive_index_at_long_wavelengths": 2.27, "electronic_permittivity": 5.15, "refractive_index_at_589_nm": 2.41, "refractive_index_at_589_nm_by_polarisation": {"along a": 2.46, "along b": 2.27, "along c": 2.5}, "birefringence_at_long_wavelengths": 0.161, "birefringence_at_589_nm": 0.23, "abbe_number": 11, "onset_of_direct_absorption_at_1_per_μm_eV": 3.14, "onset_above_band_gap_eV": 0.18, "onset_of_direct_absorption_at_10_per_μm_eV": 3.44, "direct_absorption_at_589_nm_per_μm": 0, "efficiency_of_an_ideal_solar_cell_0.5_μm_thick_by_direct_absorption_percent": 3.2}, "structure": {"cell": {"a": 4.213, "b": 16.066, "c": 11.123}, "sites": [["Fr", "4c", 0, 0.261, 0.25], ["Gd", "4a", 0, 0, 0], ["Mn", "4c", 0, 0.5408, 0.25], ["Se", "4c", 0, 0.9495, 0.25], ["Se", "8f", 0, 0.382, 0.5564]], "relaxed_in": "r²SCAN+rVV10", "starting_structure": "a guess, made by putting other elements into another crystal's structure, with its cell estimated from like compounds, by learned potentials and a fit to DFT's volumes"}, "ground_state": {"method": "r²SCAN+rVV10", "program": "dft", "energy_above_hull_meV_per_atom": 0, "magnetic_order": "antiferromagnetic"}, "notes_on_the_results": {"notes": ["Every transition is moved up by 0.91 eV, which makes the least direct gap 2.98 eV, as in HSE06. The band gap in HSE06 is 2.95 eV, and without phonons nothing is absorbed between the two.", "The transition across r²SCAN+rVV10's least direct gap is forbidden or nearly so: its Kane energy 2|p|²/m is under 0.01 eV. The first transition at that point whose mean Kane energy is 1 eV or more lies 2.13 eV higher.", "Some polarisation reaches 1 per μm at 3.12 eV, and at 3.28 eV all of them do, a spread of 0.16 eV. By axis, it is first reached at 3.14 eV along a, 3.28 eV along b and 3.12 eV along c.", "Up to 10 eV, the mean ε₂, smoothed by 0.1 eV, has peaks of 4.0 at 3.7 eV, 4.8 at 4.4 eV, 4.9 at 5.4 eV and 6.0 at 7.0 eV.", "Sunlight (AM1.5G) offers 2.1 mA/cm² above the band gap of 2.95 eV, of which a film 500 nm thick on a mirror, with no reflection at its front, absorbs 1.3. With only the radiative loss of a perfect absorber with that gap, a film's efficiency would be 3.2%.", "In a magnet one shift for all transitions is crude, and those within an ion's own shell, which colour many such crystals, are missing. Its magnetic order, with its orbitals, has less symmetry than the given structure, and so adds to any difference between polarisations. Domains, or warmth, would average that part out. r²SCAN+rVV10 misplaces the f levels of Gd, so the transitions from or to them are unreliable.", "The remaining notes are on the crystal's structure and ground state.", "In its magnetic order, a distortion shifts atoms by up to 0.01 Å, which is averaged out in the structure that is given."]}, "run_times": {"this_property": ["HSE06 single point with band energies (24 atoms, 6 k-points, bands at 3 k-points, spin-polarised): 2.0 min on 32 vCPUs (Intel Xeon).", "r²SCAN+rVV10 single point with independent-particle optics, 2 runs (24 atoms, 60 k-points, spin-polarised): 7.1 min (1 k-point for the optics, 114 empty bands) and 1.7 h (199 empty bands, k·p interpolation between the k-points) on 16 vCPUs (Intel Xeon).", "Together these used 30 vCPU-hours."]}}